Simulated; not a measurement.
{"formula": "YScZn10", "space_group": "Pmmm", "property": "optical response and colour of a metal", "method": {"name": "r²SCAN", "program": "dft", "known_error": "In our tests on 21 metals, its reflectance near 633 nm missed the measured one by 4 percentage points in the median, but by 19 to 28 in copper, TiN and AuAl₂, and in an earlier test by 38 in VN."}, "notes": ["The spectrum is that of independent particles, without local fields or spin–orbit coupling. The free electrons' damping isn't calculated, but taken as 0.1 eV. The transitions between bands are smeared by 0.1 eV, and their lifetimes, which would smooth peaks and dips, are left out.", "A reflectance is a flat surface's at normal incidence, and the colour is that of its mirror reflection in daylight. They and ε are means over polarisations. The film is free-standing and has that mean ε, and the sunlight is AM1.5G. The sphere is far smaller than the wavelength, and a value for a range is a mean over photon energy. The dip is the lowest clear local minimum from 390 to 750 nm, and its place is only rough.", "The lowest plasmon is taken as the first energy at which ε₁ rises through zero with an ε₂ under 2, or under 5 if that zero is sharp. The strongest peak of energy loss can lie far higher. Over 8 eV ε₁ often grazes zero, so the plasmon can be many eV wide, and another zero could have counted. Its energy hasn't been tested against measurement."], "structure": {"cell": {"a": 4.126, "b": 5.199, "c": 8.997}, "sites": [["Y", "1a", 0, 0, 0], ["Sc", "1g", 0, 0.5, 0.5], ["Zn", "1d", 0.5, 0, 0.5], ["Zn", "1f", 0.5, 0.5, 0], ["Zn", "2q", 0, 0, 0.3403], ["Zn", "2r", 0, 0.5, 0.1747], ["Zn", "4v", 0.5, 0.2508, 0.2529]], "relaxed_in": "r²SCAN", "starting_structure": "a calculated one from the Alexandria database"}, "values": {"unscreened_plasma_energy_of_free_electrons_eV": 5.07, "least_unscreened_plasma_energy_over_polarisations_eV": 4.78, "polarisation_of_plasmon_and_onset": "along a", "lowest_plasmon_eV": 12.58, "interband_onset_eV": null, "reflectance_percent": {"450 nm": 52, "550 nm": 53, "633 nm": 52, "650 nm": 52}, "permittivity_at_633_nm": {"ε1": 4.2, "ε2": 21}, "dip_in_reflectance": {"wavelength_nm": 440, "reflectance_percent": 52}, "interband_ε2": {"0.5 eV": 31, "0.75 eV": 20, "1 eV": 19, "1.25 eV": 21, "1.5 eV": 24, "2 eV": 21, "3 eV": 23, "5 eV": 7.4}, "colour_CIELAB": {"L*": 78, "a*": -1, "b*": 0, "C*": 1}, "sunlight_absorbed_by_an_opaque_piece_percent": 42, "daylight_through_a_10_nm_film_percent": 20, "width_of_hyperbolic_range_eV": 0.0, "absorption_of_a_small_sphere_in_water_um2_per_um3": {"400 to 700 nm": 12, "700 to 1350 nm": 6.1}, "mean_interband_ε2_from_800_to_2500_nm": 21}, "ground_state": {"method": "r²SCAN", "program": "dft", "energy_above_hull_meV_per_atom": 24, "magnetic_order": "none"}, "notes_on_the_results": {"notes": ["The free electrons' plasma energy is 5.07 eV (5.6 along a, 4.8 along b and 4.8 along c). The plasmon is given for light polarised along a, where the crystal conducts best. That polarisation's ε₁ first rises through zero at 1.12 eV, but with an ε₂ of 21 that is too damped to count as a plasmon. The lowest zero that is sharp, or has little loss, is the plasmon at 12.58 eV.", "For light polarised along a, the ε₂ of the transitions between bands is already over 1 at 0.3 eV, the lowest energy that is looked at, so no onset is given. A clear window, in which it stays under 1 just above the plasmon, is looked for only where the plasmon lies under 5 eV.", "At 633 nm, by axis, ε is −1.4 + 21i along a, 7.1 + 22i along b and 7.0 + 21i along c. Depending on the polarisation, it reflects 56% along a, 52% along b and 50% along c, a contrast of 5 points by the unrounded values.", "The absorption of a small sphere of it in water has no strong, clear peak between 0.5 and 5 eV, but rises to 51 μm² per μm³ by 5 eV. The sphere's plasmon needs ε₁ near −3.5 and a small ε₂.", "From 1.54 eV to 2.15 eV, ε₁ is negative for one polarisation and positive for another, and that is the widest of several such stretches. But to count as hyperbolic it has to be larger in size than ε₂ in both, and no such range is 0.05 eV wide. Within that stretch it comes nearest at 1.68 eV, where ε is −4.7 + 26i along a, 5.8 + 19i along b and 4.7 + 19i along c."]}, "run_times": {"this_property": ["r²SCAN single point with independent-particle optics (12 atoms, 320 k-points, 160-point k-mesh for the optics, 141 bands, k·p interpolation between the k-points): 2.3 min on 4 vCPUs (AMD EPYC)."]}}